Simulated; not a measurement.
{"formula": "CsKSiTeS2", "space_group": "C2/m", "property": "orbital make-up of the electronic states", "method": {"name": "r²SCAN+rVV10, with Löwdin's projections of the states", "program": "our DFT code", "known_error": "In our tests on 61 crystals, our DFT code and VASP agreed within 0.05 eV on a centre and 1 point on a share nine times in ten, but another choice of orbitals often changes a share by 10 to 60% of itself, and typically moves a centre by 0.1 eV, or by 0.3 for an early metal's d and 0.7 for a metal's p."}, "notes": ["Our DFT code projects the states on free atoms' orbitals, made orthogonal by Löwdin's method, and our own script averages over energy, so counts and shares are approximate.", "A shell's centre is the mean energy of the middle 80% of its filled states, over all its element's atoms, and its marks are the means around their 10% and 90% points. Its count includes its share of the bonds, so a formally empty shell has one too.", "Energies are from the valence-band top, and states are counted down to −17 eV. A shell may have gaps between its marks, so its centre is a mean and needn't be a level. Weight in a distant band can pull a mark far out, and the centre too.", "The shares of the highest filled and the lowest empty state are means over any states that are degenerate with them. Those within 0.3 eV can differ, since a flatter band nearby can outweigh that state.", "The empty d shell of Cs isn't projected on, so the other atoms' shares take in part of that weight.", "These states are calculated without spin–orbit coupling, which would split Cs 5p and Te 5p.", "The remaining notes are on the crystal's structure and ground state.", "The gap in r²SCAN+rVV10 is typically 20 to 30% too narrow, by our tests."], "caution": "Some of these results are doubtful; see the notes after them.", "structure": {"cell": {"a": 13.834, "b": 7.063, "c": 10.283, "beta": 127.68}, "sites": [["Cs", "4i", 0.2287, 0, 0.8489], ["K", "4i", 0.4265, 0, 0.625], ["Si", "4i", 0.1169, 0, 0.1741], ["Te", "4i", 0.1104, 0, 0.4078], ["S", "4g", 0, 0.2283, 0], ["S", "4i", 0.2903, 0, 0.2352]], "relaxed_in": "r²SCAN+rVV10", "starting_structure": "a calculated one from the Open Quantum Materials Database"}, "values": {"filled_shells": {"Cs 5p": {"electrons_per_atom": 6.0, "centre_eV": -8.17, "lower_mark_eV": -8.3, "upper_mark_eV": -7.9}, "K 3p": {"electrons_per_atom": 6.0, "centre_eV": -13.59, "lower_mark_eV": -13.7, "upper_mark_eV": -13.5}, "Si 3p": {"electrons_per_atom": 2.3, "centre_eV": null, "lower_mark_eV": null, "upper_mark_eV": -2.6}, "Te 5s": {"electrons_per_atom": 1.8, "centre_eV": -9.85, "lower_mark_eV": -10.4, "upper_mark_eV": -5.8}, "Te 5p": {"electrons_per_atom": 4.8, "centre_eV": -1.03, "lower_mark_eV": -3.6, "upper_mark_eV": -0.2}, "S 3p": {"electrons_per_atom": 4.9, "centre_eV": -2.61, "lower_mark_eV": -5.9, "upper_mark_eV": -1.0}}, "shares_within_0.3_eV_of_the_valence_band_top_percent": {"Te 5p": 83, "S 3p": 12, "Si 3p": 1, "the rest": 4}, "shares_within_0.3_eV_of_the_conduction_band_bottom_percent": {"S 3p": 22, "Si 3p": 12, "Te 5p": 11, "the rest": 55}, "shares_of_the_highest_filled_state_percent": {"Te 5p": 89, "S 3p": 9, "the rest": 1}, "shares_of_the_lowest_empty_state_percent": {"S 3p": 21, "Si 3p": 14, "Te 5p": 7, "the rest": 58}}, "ground_state": {"method": "r²SCAN+rVV10", "program": "our DFT code", "energy_above_hull_meV_per_atom": 12, "magnetic_order": "none"}, "notes_on_the_results": {"notes": ["Part of Si 3p lies far down, among the s bands, which pull its lower mark down to −13.2 eV, and can pull its centre too, which comes out at −6.23 eV, so neither is given as a value.", "The highest energy at which Cs 5p holds most of the states is −7.96 eV, and the next band begins 0.80 eV above that. The highest energy at which K 3p holds most of the states is −13.51 eV, and the next band begins 0.30 eV above that.", "The rest of the states lies in shells that aren't named, such as most elements' outer s, or in no orbital, as between the atoms. At the conduction-band bottom it is so large that the named shells are a poor description. Most metals' empty p shells aren't projected on, so their neighbours' counts and shares take in part of that weight."]}, "run_times": {"this_property": ["Our DFT code, r²SCAN+rVV10 single point with density of states (12 atoms, 5×5×5 k-mesh, 10×10×10 k-mesh for the density of states): 71 s on 16 vCPUs (Intel Xeon)."]}}